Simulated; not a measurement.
{"step": "CH3C(CH2)CH3* + O* → CH3C(CH2)CH2* + OH*", "face": "Mo(111)", "about": "Part of a network of reactions for the thermal atomic layer deposition of Mo on itself. The slab was cut from the crystal at rev-vdW-DF2's lattice (a = 3.149 Å), and is 9.7 Å thick, with its lowest 50% of atoms held. In rev-vdW-DF2 its surface energy is 8% above that of the lowest face that was tried, (110). In rev-vdW-DF2's tests of this slab with Cl, CO and an adatom, a finer k-mesh than the energies' moved an energy of adsorption by up to 0.03 eV (1.5%), a wider cell (where the site was the same) by 0.010 eV (0.6%), and more held layers by 0.06 eV (3.7%), where the percentages are of those energies' mean size.", "method": "Plane-wave PAW DFT in our DFT code. rev-vdW-DF2 made the structures and vibrations, from starts that learned potentials proposed, and r²SCAN+rVV10, optB88-vdW and RPBE are single points on those structures. optB88-vdW is close kin to rev-vdW-DF2, so their agreement shows little, and RPBE has no dispersion, so it binds large fragments too weakly. A star marks what is adsorbed. Each fragment is alone in its cell on a clean face, where a film that grows is crowded and rough. Energies are electronic, with no zero-point energy unless they say so. The slab is Mo84, with its lowest 42 atoms held, in a cell of 1.20 nm² by 27.5 Å, with a dipole correction. Its k-mesh is 2×2 shifted for structures and 3×3 shifted for energies, which are extrapolated from a Gaussian smearing of 0.2 eV. Each energy had a search for lower electronic states. rev-vdW-DF2's also tested for a magnet, and the other methods have spin only where it found one. Wavenumbers are with the slab held still, so by the reduced mass the stretch of a bond to one of its atoms is too low, by up to about half where that atom is much the lighter. Reactants and products are each at their lowest found, and apart, from runs that aren't among those timed here. Atoms count as bonded within 1.22 times the sum of their covalent radii plus 0.1 Å, and hollows of different stacking aren't told apart.", "search": "The learned potential PET-MAD began 18 scans and 40 guesses with the bonds half made, and refined the lowest, which it also tried at 24 other places. Another learned potential climbed from 32 copies of the lowest tops. DFT tried 3 of the lowest paths, and a lower one may exist. Moves between sites and conformers are taken to be faster than the step. One calculator jumped between all these structures, which is the likely cause of any warning on its trajectory's energy.", "known_errors": ["Against 15 barriers of small molecules on Ru, Rh, Ir and NiAl, derived from measurements (three are those of functionals that match molecular beams, one of them RPBE), the mean absolute error was 0.41 eV (46% of the mean size) in rev-vdW-DF2, 0.50 (55%) in r²SCAN+rVV10, 0.35 (39%) in optB88-vdW and 0.16 (18%) in RPBE. On average rev-vdW-DF2 put the 7 from the gas 0.56 eV (77%) too low, the 5 splittings on the surface 0.29 eV (31%) too low and the 3 recombinations 0.28 eV (22%) too high. In rev-vdW-DF2, 29 differences between them of over 0.2 eV (0.87 on average) were 58% off, and 86% had the right sign. So rev-vdW-DF2 missed our pass mark (0.2 eV and 25%, with differences under 50% off and 85% right in sign). RPBE met it. Trends between faces are barely tested. No measured case had a halogen, a precursor or a large ligand, or was on Mo or a silicide.", "A random 162 steps were searched again on PET-MAD alone, about three times as hard and from another seed. In rev-vdW-DF2 its top was over 0.1 eV lower (about 14% of a typical barrier) in 24, and that much higher in 11. Only 10 of the lower ones were converged saddles that lead to the products, and those were at most 0.5 eV lower.", "As a test of the program alone, VASP made r²SCAN+rVV10 single points on the same structures for 1099 steps of smaller fragments without spin. Its barriers differed from our DFT code's by a mean 0.004 eV (0.6% of their mean size), and by at most 0.03."], "outcome": "The top is a saddle that was converged on DFT's forces, with a negative curvature along its mode. DFT relaxations from its two sides gave the structures before and after it. Those could stop at 0.05 eV/Å, so either may be a shelf and no true minimum.", "top_above_the_reactants_eV": {"rev-vdW-DF2": 0.75, "r²SCAN+rVV10": 0.76, "optB88-vdW": 0.78, "RPBE": 0.63, "range": "0.15 eV, 21% of their mean size (0.03 eV without RPBE)"}, "reaction_energy_eV": {"rev-vdW-DF2": 0.24, "r²SCAN+rVV10": 0.18, "optB88-vdW": 0.2, "RPBE": 0.0, "range": "0.24 eV, 155% of their mean size (0.06 eV without RPBE)", "signs": "too near zero to tell"}, "rates": {"about": "By transition-state theory, at kT/h over the highest in free energy of the top and the two sides, with no tunnelling, diffusion or count of equivalent paths. Where two fragments meet, a constant is per site, and is to be multiplied by both coverages. The adsorbate's atoms vibrate harmonically on a rigid slab, with imaginary modes and those under 50 cm⁻¹ raised to that, which understates the entropy of what is loosely bound.", "°C": [200, 300, 400], "forward": {"rev-vdW-DF2_zero_point_change_to_the_top_eV": -0.14, "rev-vdW-DF2_prefactor_over_the_top_at_300_°C_per_s": "2.2e+12", "log10_rate_constant_per_s": {"rev-vdW-DF2": [5.9, 7.0, 7.9], "r²SCAN+rVV10": [5.7, 6.9, 7.7], "optB88-vdW": [5.5, 6.8, 7.6], "RPBE": [7.1, 8.1, 8.7], "range": [1.6, 1.3, 1.1], "range_without_RPBE": [0.4, 0.2, 0.3]}}, "backward": {"rev-vdW-DF2_zero_point_change_to_the_top_eV": -0.14, "rev-vdW-DF2_prefactor_over_the_top_at_300_°C_per_s": "7.2e+11", "log10_rate_constant_per_s": {"rev-vdW-DF2": [8.0, 8.6, 9.1], "r²SCAN+rVV10": [7.1, 7.9, 8.5], "optB88-vdW": [7.1, 7.9, 8.5], "RPBE": [6.7, 7.6, 8.2], "range": [1.3, 1.0, 0.9], "range_without_RPBE": [0.9, 0.7, 0.6]}}}, "in_rev-vdW-DF2": {"apart": {"CH3C(CH2)CH3*": "C to 2 Mo (×2); C to 1 Mo; H to 1 Mo", "O*": "O to 4 Mo", "CH3C(CH2)CH2*": "C to 2 Mo (×2); C to 1 Mo", "OH*": "O to 2 Mo"}, "along_the_path": {"before": {"eV_against_the_top_on_the_structures_mesh": -0.62, "parting_C9–H11_Å": 1.13, "forming_H11–O13_Å": 2.14, "bonded": "C to 2 Mo (×2); C to 1 Mo; O to 2 Mo"}, "top": {"eV_against_the_top_on_the_structures_mesh": 0.0, "parting_C9–H11_Å": 1.46, "forming_H11–O13_Å": 1.25, "bonded": "C to 2 Mo (×2); C to 1 Mo; O to 2 Mo"}, "after": {"eV_against_the_top_on_the_structures_mesh": -0.49, "parting_C9–H11_Å": 2.8, "forming_H11–O13_Å": 0.97, "bonded": "C to 2 Mo (×2); C to 1 Mo; O to 2 Mo"}}, "at_the_top": {"bonds_to_the_slab_Å": {"C1–Mo(s)": [2.28, 2.33], "C4–Mo(s)": [2.35, 2.41], "C9–Mo(s)": [2.23], "O13–Mo(s)": [2.02, 2.06]}, "own_bonds_Å": {"C1–C4": 1.5, "C4–C5": 1.52, "C4–C9": 1.52, "H11–O13": 1.25}, "bader_charge_e": -1.7, "bader_charges_e": {"C1": -0.4, "C4": -0.24, "C5": 0.03, "C9": -0.37, "O13": -1.11}, "work_function_eV": {"clean": 4.27, "with_it": 3.98}, "d_band_centre_of_the_bonded_atoms_when_clean_eV": -0.14, "largest_move_of_a_slab_atom_Å": 0.18, "wavenumbers_cm-1": "1403i 102 133 171 204 259 269 318 349 354 411 441 478 517 582 589 760 870 926 953 962 1024 1036 1159 1194 1208 1289 1336 1345 1374 1392 1416 2683 2734 2859 2895 2929 2945 2996", "structure_Å": "C1 0.00 0.00 1.59; H2 -0.31 -0.90 2.15; H3 -0.62 0.89 1.90; C4 1.46 0.31 1.73; C5 2.25 -0.75 2.47; H6 2.01 -0.73 3.55; H7 3.34 -0.62 2.35; H8 2.01 -1.78 2.13; C9 1.75 1.74 2.19; H10 1.03 2.07 2.96; H11 1.29 2.95 1.52; H12 2.77 1.84 2.61; O13 0.84 4.07 1.20; Mo(s) 0.89 -0.24 -0.55; Mo(s) -1.67 0.18 0.04; Mo(s) 2.59 1.61 0.13; Mo(s) 1.76 4.08 -0.65; Mo(s) -0.77 4.53 0.07"}}, "run_times": ["a search for a fragment's poses with the learned potential PET-MAD (96 atoms): 364 s on 16 vCPUs (Intel Xeon).", "a search for a step's saddles with the learned potential PET-MAD (97 atoms): 1,721 s on 16 vCPUs (AMD EPYC).", "rev-vdW-DF2 search for a saddle and its ends in our DFT code, with the learned potential PET-MAD choosing the steps (97 atoms): 1,252 s on 16 vCPUs (AMD EPYC).", "rev-vdW-DF2 relaxation of a slab in our DFT code (84 atoms): 71 s on 16 vCPUs (Intel Xeon).", "rev-vdW-DF2 single point on a slab in our DFT code, with a search for lower electronic states, 3 runs (84 to 97 atoms): 73 to 595 s each on 16 vCPUs (AMD EPYC, Intel Xeon).", "r²SCAN+rVV10 single point on a slab in our DFT code, with a search for lower electronic states, 2 runs (84 to 97 atoms): 220 to 325 s each on 16 vCPUs (AMD EPYC).", "optB88-vdW single point on a slab in our DFT code, with a search for lower electronic states, 2 runs (84 to 97 atoms): 70 to 138 s each on 16 vCPUs (AMD EPYC).", "RPBE single point on a slab in our DFT code, with a search for lower electronic states, 2 runs (84 to 97 atoms): 80 to 207 s each on 16 vCPUs (AMD EPYC, Intel Xeon).", "searches for saddles and their ends with a learned potential, and not DFT (97 atoms): 20 s on one shared H100.", "rev-vdW-DF2 force constants of an adsorbate by finite differences in our DFT code, 3 runs (97 atoms): 520 to 1,395 s each on 16 vCPUs (AMD EPYC, Intel Xeon)."]}